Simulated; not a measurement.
{"material": "amorphous Zn₅₆Ga₂₆Al₁₀In₈ oxide", "family": "amorphous oxide semiconductors", "design": {"base": "Zn", "second": "Al", "second_percent": 10, "third": "Ga", "third_percent": 26, "fourth": "In", "fourth_percent": 8}, "nominal_atomic_percent": {"Al": 4.5, "Ga": 11.71, "In": 3.6, "O": 54.95, "Zn": 25.23}, "method": "One cell of this glass, which learned potentials quenched from the melt and DFT then relaxed. One cell's values scatter about the glass's. Springs kept the hot anions from pairing. So fast a quench leaves more disorder than a real glass has, and the composition may really crystallise or unmix. VASP then calculated the cells in r²SCAN+rVV10 at one k-point, without spin. A cell counts as relaxed if no force is over 0.15 eV/Å. A learned potential proposes how the ions follow a strain or a field, and directions in which it slides are pinned. That can leave one cell's modulus a fifth too high. The moduli are Voigt's averages, an upper bound. Neighbours are counted within 1.32 times the cation's usual distance to its three nearest anions, and their means are over the cations. The mean bond length averages each kind of bond's median. The formation energy is from the elements' crystals and molecules, whose runs had their own cutoff and k-meshes, with no correction. The electrons' responses are plain r²SCAN's. ε∞ is from our DFT code, by perturbation theory on a 3×3×3 mesh, with the cells as VASP had relaxed them. The ions' part of κ is VASP's, with Born charges from a finite field at one k-point. The spectrum is VASP's, of independent electrons on a 3×3×3 mesh, with the empty bands raised by HSE06's shift. Tauc's line is fitted where α is 30,000 to 200,000 per cm, and no gap is given where it ends well below the cells' lowest transitions. The index is at 633 nm, from our DFT code's ε∞, with that spectrum's dispersion.", "check_against_measurements": {"summary": "Against measurements on dense films and bulk glasses of oxides and oxynitrides, this method's mean error, and its root-mean-square error in a change, were: density 1% low and 5% (45 cases); Young's modulus 18% low and 21% (29 cases); index 1% high and 3% (34 cases); dielectric constant κ 3% low and 37% (76 cases); Tauc gap 13% low and 23% (31 cases, and 1 with no value). Over amorphous materials of all sorts, they were 1% high and 2% for 50 bond lengths, and 1% high and 13% for 53 coordination numbers. No formation energy or thermal conductivity was compared. Those cases had ε∞ from VASP's finite field at one k-point, so the index and κ with our DFT code's ε∞ haven't been compared with measurements.", "properties": {"density": {"bar": "met", "least_change_taken_as_resolved": "12%"}, "Young's modulus": {"bar": "missed, with an error in a change of 21% (23% among films), against a bar of 11% and 64% for predicting no change", "least_change_taken_as_resolved": "26%"}, "refractive index": {"bar": "missed, with an error in a change of 4.1% among films, against a bar of 3.5% and 19% for predicting no change", "least_change_taken_as_resolved": "7%"}, "dielectric constant κ": {"bar": "missed, with an error in a change of 37% (45% among films), against a bar of 15% and 90% for predicting no change", "least_change_taken_as_resolved": "57%"}, "mean bond length": {"bar": "missed, with an error in a change of 2.7% among films, against a bar of 2% and 22% for predicting no change", "least_change_taken_as_resolved": "4%"}, "mean coordination number": {"bar": "missed, with an error in a change of 13% (15% among films), against a bar of 10% and 69% for predicting no change", "least_change_taken_as_resolved": "17%"}}}, "atoms_in_the_cell": {"Al": 5, "Ga": 11, "In": 4, "O": 55, "Zn": 25}, "density_g_per_cm3": 5.223, "youngs_modulus_gpa": 92.82, "mean_coordination": 4.356, "mean_bond_length_angstrom": 1.954, "formation_energy_ev_per_atom": -1.879, "static_dielectric_constant": 11.83, "refractive_index": 1.987, "bulk_modulus_gpa": 93.678, "shear_modulus_gpa": 34.768, "electronic_dielectric_constant": 3.787, "hse06_gap_between_levels_at_gamma_ev": 2.537, "failures": [], "structure_from_the_learned_potential": {"cubic_cell_side_angstrom": 10.751, "positions_angstrom": {"Al": [[4.646, 3.389, 5.466], [10.527, 6.027, 3.529], [9.507, 0.488, 0.688], [10.226, 8.07, 1.319], [4.129, 5.751, 10.325]], "Ga": [[7.313, 1.368, 6.369], [6.119, 3.461, 7.971], [2.724, 6.628, 5.086], [10.161, 10.555, 8.085], [7.177, 1.4, 3.038], [2.211, 8.199, 0.551], [10.672, 5.417, 6.659], [1.074, 3.699, 3.269], [9.233, 10.489, 5.146], [5.829, 6.159, 5.888], [5.285, 0.127, 8.432]], "In": [[3.327, 5.345, 2.343], [4.364, 0.402, 4.492], [1.603, 2.283, 6.358], [9.844, 2.644, 8.551]], "O": [[3.658, 7.082, 3.46], [0.096, 1.237, 1.529], [3.687, 9.937, 8.21], [5.385, 0.899, 2.622], [2.089, 8.371, 5.127], [6.741, 7.312, 7.059], [8.066, 4.916, 0.666], [4.139, 3.906, 3.841], [9.234, 0.689, 6.718], [5.875, 4.361, 6.335], [0.974, 2.291, 4.353], [9.461, 7.123, 2.626], [6.564, 10.609, 7.181], [0.546, 9.24, 7.177], [4.087, 6.488, 6.369], [5.936, 4.802, 9.201], [3.211, 4.477, 9.49], [3.317, 3.437, 6.613], [4.669, 7.314, 9.644], [6.154, 10.183, 10.028], [3.661, 9.199, 1.113], [1.635, 9.083, 9.802], [2.668, 6.384, 0.519], [2.119, 3.623, 1.767], [1.071, 8.414, 1.97], [1.631, 5.552, 6.112], [6.421, 8.153, 1.779], [9.221, 9.028, 8.618], [7.756, 2.683, 7.661], [2.869, 0.672, 5.896], [5.287, 2.564, 0.538], [1.882, 6.642, 8.561], [10.628, 9.976, 4.177], [10.683, 3.594, 6.919], [10.031, 6.551, 5.17], [5.069, 5.35, 1.043], [8.436, 8.816, 5.524], [9.343, 9.48, 0.778], [5.166, 9.283, 4.738], [7.865, 0.813, 4.591], [2.709, 0.04, 3.132], [9.506, 0.87, 9.677], [5.602, 1.889, 5.461], [2.652, 1.365, 10.628], [6.582, 6.566, 4.284], [6.969, 3.215, 2.972], [0.867, 1.147, 8.094], [9.696, 6.23, 8.005], [0.07, 3.834, 10.052], [10.598, 6.96, 10.713], [10.083, 4.383, 3.121], [7.639, 7.213, 10.098], [7.968, 1.052, 1.394], [1.496, 5.619, 3.536], [5.106, 1.976, 8.571]], "Zn": [[8.491, 4.003, 2.298], [1.071, 2.564, 0.461], [2.136, 0.13, 9.223], [5.301, 8.652, 0.299], [5.416, 7.951, 3.37], [0.841, 0.655, 3.266], [6.42, 4.051, 0.22], [8.259, 7.422, 4.162], [3.306, 0.349, 1.36], [2.942, 5.151, 7.546], [6.343, 6.688, 8.812], [7.998, 9.132, 10.104], [3.164, 8.078, 8.601], [6.225, 0.881, 0.531], [2.512, 8.839, 3.255], [0.28, 7.878, 8.837], [5.051, 2.967, 2.458], [7.077, 6.536, 1.169], [9.159, 5.868, 9.991], [3.853, 2.717, 9.899], [1.284, 5.403, 10.049], [6.466, 9.061, 6.061], [8.664, 7.746, 7.272], [0.168, 8.403, 5.401], [2.323, 9.777, 6.531]]}}, "structure_relaxed_by_dft": {"cubic_cell_side_angstrom": 10.72, "positions_angstrom": {"Al": [[4.638, 3.389, 5.459], [10.494, 5.993, 3.498], [9.479, 0.504, 0.696], [10.198, 8.045, 1.318], [4.178, 5.694, 10.26]], "Ga": [[7.309, 1.393, 6.364], [6.059, 3.464, 7.963], [2.715, 6.601, 5.064], [10.124, 10.535, 8.073], [7.144, 1.418, 3.027], [2.21, 8.164, 0.548], [10.638, 5.394, 6.635], [1.109, 3.683, 3.261], [9.209, 10.469, 5.126], [5.806, 6.16, 5.861], [5.274, 0.11, 8.415]], "In": [[3.334, 5.346, 2.315], [4.345, 0.419, 4.489], [1.6, 2.291, 6.366], [9.795, 2.649, 8.541]], "O": [[3.672, 7.059, 3.449], [0.091, 1.262, 1.539], [3.68, 9.886, 8.172], [5.363, 0.883, 2.61], [2.083, 8.347, 5.112], [6.723, 7.305, 7.036], [8.056, 4.855, 0.633], [4.104, 3.899, 3.846], [9.214, 0.715, 6.702], [5.873, 4.364, 6.316], [0.988, 2.283, 4.364], [9.42, 7.082, 2.6], [6.571, 10.587, 7.169], [0.533, 9.225, 7.143], [4.066, 6.487, 6.379], [5.822, 4.815, 9.204], [3.162, 4.457, 9.471], [3.34, 3.412, 6.638], [4.658, 7.291, 9.606], [6.132, 10.133, 10.01], [3.655, 9.171, 1.137], [1.619, 9.051, 9.772], [2.702, 6.358, 0.497], [2.159, 3.599, 1.749], [1.073, 8.366, 1.984], [1.632, 5.472, 6.056], [6.448, 8.148, 1.778], [9.187, 9.001, 8.607], [7.726, 2.713, 7.681], [2.87, 0.689, 5.904], [5.239, 2.548, 0.536], [1.841, 6.616, 8.499], [10.587, 9.936, 4.135], [10.637, 3.569, 6.903], [10.006, 6.524, 5.139], [5.099, 5.351, 1.049], [8.412, 8.793, 5.504], [9.329, 9.467, 0.791], [5.128, 9.264, 4.734], [7.852, 0.84, 4.575], [2.712, 0.055, 3.132], [9.463, 0.877, 9.661], [5.595, 1.895, 5.446], [2.626, 1.347, 10.595], [6.56, 6.551, 4.251], [6.924, 3.236, 2.95], [0.864, 1.162, 8.092], [9.642, 6.197, 7.979], [0.036, 3.853, 10.028], [10.584, 6.931, 10.688], [10.076, 4.345, 3.085], [7.629, 7.179, 10.091], [7.943, 1.086, 1.376], [1.501, 5.617, 3.495], [5.084, 1.96, 8.56]], "Zn": [[8.492, 3.939, 2.263], [1.062, 2.576, 0.449], [2.131, 0.115, 9.182], [5.284, 8.601, 0.311], [5.409, 7.956, 3.346], [0.847, 0.655, 3.265], [6.414, 3.996, 0.227], [8.237, 7.409, 4.131], [3.306, 0.362, 1.357], [2.922, 5.13, 7.528], [6.346, 6.69, 8.786], [7.968, 9.105, 10.101], [3.154, 8.026, 8.547], [6.181, 0.863, 0.542], [2.535, 8.818, 3.238], [0.261, 7.861, 8.811], [5.001, 2.965, 2.446], [7.036, 6.486, 1.164], [9.154, 5.814, 9.966], [3.804, 2.696, 9.857], [1.297, 5.39, 10.026], [6.439, 9.049, 6.049], [8.64, 7.733, 7.247], [0.165, 8.374, 5.37], [2.322, 9.745, 6.505]]}}, "run_times": ["r²SCAN response to a field in our DFT code, 4 runs (100 to 102 atoms): 24 to 34 s each on one H100."]}